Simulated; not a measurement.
{"formula": "Sr2CaV2O8", "space_group": "R-3m", "property": "spin–orbit splittings at the band edges", "method": {"name": "r²SCAN with spin–orbit coupling", "program": "dft", "known_error": "In our tests on 11 semiconductors with no atom heavier than tellurium, r²SCAN's split-off energies were typically 5% under the measured ones (in Carrier and Wei, arXiv:cond-mat/0403409), while its gaps are usually too narrow, and its spin splittings have had only one test against measurement (Sakano et al., arXiv:1205.3005)."}, "notes": ["The bands, and so the gap, were made self-consistent with spin–orbit coupling, with no atom moved.", "The crystal has an inversion, which with time reversal keeps every level twofold, so no band's spins are split.", "Coordinates of k are in the reciprocal axes of the conventional cell.", "The remaining notes are on the crystal's structure and ground state.", "In our tests on thirteen oxides of pentavalent V, the gap in r²SCAN was from 13% narrower than the measured one to 30% wider, and more often wider."], "structure": {"cell": {"a": 5.592, "c": 19.776}, "sites": [["Sr", "6c", 0, 0, 0.1997], ["Ca", "3a", 0, 0, 0], ["V", "6c", 0, 0, 0.4033], ["O", "6c", 0, 0, 0.3187], ["O", "18h", 0.1657, 0.8343, 0.0982]], "relaxed_in": "r²SCAN", "starting_structure": "a calculated one from the Open Quantum Materials Database"}, "values": {"r²SCAN_gap_without_the_coupling_eV": 4.07, "r²SCAN_gap_with_the_coupling_eV": 4.07, "valence_top_at": "Γ", "conduction_bottom_at": "zone-boundary point k = (0.5, 0, 0.5)", "valence_spin_splitting_meV": 0, "valence_spin_splitting_coefficient_α_eV_Å": 0, "conduction_spin_splitting_meV": 0, "conduction_spin_splitting_coefficient_α_eV_Å": 0}, "ground_state": {"method": "r²SCAN", "program": "dft", "energy_above_hull_meV_per_atom": 18, "magnetic_order": "none"}, "notes_on_the_results": {"notes": ["Without the coupling, neither edge is a threefold level that lies clear of the other bands, so no split-off energy is given."]}, "run_times": {"this_property": ["r²SCAN+SOC single point with band energies (13 atoms, 4×4×4 k-mesh, with a search for the band edges over many further k-points): 9 s on 16 vCPUs (AMD EPYC)."]}}